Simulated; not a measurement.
{"formula": "Cd2OSe", "space_group": "I-42d", "property": "lattice thermal conductivity", "of": {"temperature_K": 600}, "method": {"name": "the phonons' Boltzmann equation with three-phonon, four-phonon and isotope scattering, and wave-like tunnelling between branches, on forces from r²SCAN", "program": "The DFT code, phono3py 4.13 and FourPhonon 1.3, with our own scripts for the force constants", "known_error": "In our tests near 300 K, some in PBEsol, crystals that were too anharmonic for this method or had imaginary modes came out at 0.3 to 4 times the measured value."}, "notes": ["The crystal is taken as perfectly ordered, and any mixing of its elements on one kind of site, as in a solid solution, would usually lower the conductivity, and greatly if their masses differ widely.", "Wavevectors q are in the reciprocal axes of the conventional cell.", "The remaining notes are on the crystal's structure and ground state.", "The gap of an oxide of Zn, Cd, In or tetravalent Sn in r²SCAN is often half the real one."], "caution": "Some of these results are doubtful; see the notes after them.", "values": {"conductivity_W_per_m_K": null}, "structure": {"cell": {"a": 5.609, "c": 10.962}, "sites": [["Cd", "8d", 0.1815, 0.25, 0.125], ["O", "4a", 0, 0, 0], ["Se", "4b", 0, 0, 0.5]], "relaxed_in": "r²SCAN", "starting_structure": "a calculated one from the Alexandria database"}, "ground_state": {"method": "r²SCAN", "program": "dft", "energy_above_hull_meV_per_atom": 84, "magnetic_order": "none"}, "notes_on_the_results": {"notes": ["The conductivity isn't settled, since in displacements as large as thermal motion's at 600 K the cubic forces are 36.1% of the harmonic ones, and we trust force constants of the lattice at rest only up to 30%. Its phonons' widths are on average 5.0% of their frequencies. The fitted force constants give no imaginary phonon.", "The solution itself came to 1.42 W/(m K), as a mean over directions. That and the figures below may be far off, and count as no values. In our tests, crystals that were too anharmonic mostly came out at 0.4 to 0.9 times their measured conductivities, but CuI at 4 times. The force constants were fitted to the forces in 140 randomly displaced supercells, without the long-range forces of Born charges, for which the crystal's gap in r²SCAN is too narrow.", "By direction, the solution came to 1.44 W/(m K) in the plane of a and b, and 1.38 along c.", "The heat capacity is 1.88 MJ/(m³ K). In displacements as large as classical thermal motion's, the cubic forces are 36% of the harmonic ones. The strongest bonds set that figure, which says little of a loosely held atom. Over all the modes, most of which carry little heat, the phonons' widths are on average 5.0% of their frequencies, and would be 2.9% without four-phonon scattering. Four-phonon collisions make 31% of the scattering of those that carry the heat.", "Half of the heat is carried by phonons below 30 cm⁻¹, and nine tenths below 98, in a spectrum that reaches 438 and whose widest gap runs from 200 to 372. Half is carried by free paths of over 19 nm, in modes that hold 0.85% of the heat capacity. Half is carried by phonons that are faster than 1.6 km/s, and half by those that live longer than 9.2 ps. These medians follow whichever modes still carry the heat, so more scattering can raise them.", "By frequency, in steps of 20 cm⁻¹ from zero, the shares of the heat are 30, 35, 12, 8, 6, 4 and 1%, with 4% above 140. By branch, counted from the lowest at each wavevector, the first 6 carry 21, 28, 19, 3, 6 and 4%, and the other 18 together 18%.", "These are the 8 modes with the largest shares of the heat on this mesh of 1,210 wavevectors, each with its number of equivalent wavevectors, its frequency, speed and lifetime, and their joint share: branch 3 at q = (1/11, 0, 0), ×4, 20 cm⁻¹, 3.7 km/s, 33 ps, 4.9%; branch 2 at q = (1/11, 0, 0), ×4, 11 cm⁻¹, 2.0 km/s, 92 ps, 4.2%; branch 3 at q = (1/11, 0, 1/5), ×8, 33 cm⁻¹, 3.7 km/s, 15 ps, 4.2%; branch 1 at q = (1/11, 0, 0), ×4, 9 cm⁻¹, 1.6 km/s, 120 ps, 3.4%; branch 2 at q = (1/11, 0, 1/5), ×8, 16 cm⁻¹, 1.9 km/s, 37 ps, 2.8%; branch 3 at q = (1/11, 1/11, 0), ×4, 29 cm⁻¹, 3.6 km/s, 20 ps, 2.5%; branch 2 at q = (1/11, 1/11, 0), ×4, 16 cm⁻¹, 2.1 km/s, 50 ps, 2.1%; branch 3 at q = (0, 0, 1/5), ×2, 23 cm⁻¹, 3.6 km/s, 24 ps, 2.1%. The modes nearest Γ also stand for the longer waves that the mesh misses, so their shares, and those of the lowest frequencies, depend on the mesh. The four-phonon rates are sampled at random, so the lifetime and share of a mode that is scattered mostly that way can be far off.", "It would be 47% higher without four-phonon scattering, 1% higher with one isotope of each element, and 1% lower by relaxation times, which treat every collision as resisting the flow. Tunnelling between modes gives 11% of it, or 0.16 W/(m K), which is left out of the shares of the heat above. Our own correction for the longest sound waves, which phono3py's mesh samples poorly, gives 12% of the conductivity. In grains of 100 nm, whose walls scatter every phonon, it is 1.09 W/(m K), or 77% as much. Of the heat in those grains, tunnelling aside, half is carried below 37 cm⁻¹ and nine tenths below 107, and the lowest three branches carry 59%. With the bulk crystal's tunnelling, the conductivity within such a grain is 1.11 W/(m K) along a, 1.11 along b and 1.05 along c. Tunnelling isn't calculated again for the mean values without four-phonon scattering, with one isotope of each element and in grains, but is held at 0.16 W/(m K).", "By the fitted force constants, the lowest optical mode at Γ is 47 cm⁻¹, with 80% of its kinetic energy on Cd and 19% on Se; and the lowest mode of the waves that double the cell, at q = (1/2, 1/2, 0), is 31 cm⁻¹, with 69% of its kinetic energy on Cd and 29% on Se. Under 40 cm⁻¹ the fit can be off by tens of cm⁻¹, and can hide a weak instability.", "At 600 K its phonons are strongly damped. Heat then also shifts their frequencies, which is left out, and can change the value by a third or more.", "A separate calculation of its harmonic spectrum, by frozen waves, found no imaginary mode at its own wavevectors."]}, "run_times": {"this_property": ["Drawing of randomly displaced supercells: 1 s on 4 vCPUs (AMD EPYC).", "r²SCAN single point, 144 runs: from 15 s (24 atoms, 32 k-points) to 80 s (40 atoms, 60 k-points) on 16 vCPUs (AMD EPYC), summing to 73 min.", "phono3py and FourPhonon, phonon Boltzmann transport with three-phonon scattering and randomly sampled four-phonon processes, after a fit of force constants to given forces (8 atoms, 1,210 three-phonon q-points): 2.4 min on 16 vCPUs (Intel Xeon).", "Together these used 20 vCPU-hours."]}}